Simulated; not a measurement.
{"formula": "GeAsP", "space_group": "P2_1", "property": "lattice thermal conductivity", "of": {"temperature_K": 300}, "method": {"name": "the phonons' Boltzmann equation with three-phonon, four-phonon and isotope scattering, and wave-like tunnelling between branches, on forces from r²SCAN+rVV10", "program": "The DFT code, phono3py 4.13 and FourPhonon 1.3, with our own scripts for the force constants", "known_error": "In our test of r²SCAN+rVV10 near 300 K on 14 crystals of layers or chains, and none of molecules, it was typically a factor of 1.4 from the measured value, and mostly too high."}, "notes": ["As and P are ordered here on sites with like surroundings, over which a real sample may mix them at random. The conductivity is the ordered model's. Scattering by disorder is left out, so the disordered alloy's may be several times lower, above all where it mixes unlike masses.", "The conductivity is a mean over directions, for the perfect lattice as it is at 0 K, whether or not that survives to this temperature.", "The force constants were fitted to the forces in 244 randomly displaced supercells, with Born charges found by perturbation theory with r²SCAN.", "Across weak bonds the value is the least sure: in three layered crystals, other random supercells moved it by 11 to 24%, and the ratio of the best direction to the worst by up to 37%.", "The strongest bonds set the cubic forces' share, which says little of a loosely held atom.", "The carriers' medians are weighted by the heat that each mode carries, and that of the free path needn't be the product of the other two. These medians follow whichever modes still carry the heat, so more scattering can raise them.", "The carriers' speed along a direction is only its part that way, and the figures that name no direction are of the mean.", "Branches are counted from the lowest at each wavevector.", "The phonons' mesh has 2,197 wavevectors, and a listed mode's share of the heat is that of all its equivalent wavevectors together. The modes nearest Γ also stand for the longer waves that the mesh misses, so their shares, and those of the lowest frequencies, depend on the mesh.", "The grains' walls are taken to scatter every phonon. The values by axis within one grain include tunnelling.", "Wavevectors q are in the reciprocal axes of the conventional cell."], "caution": "The crystal's structure or ground state is in some doubt; see the notes after the results.", "structure": {"cell": {"a": 5.103, "b": 5.104, "c": 5.177, "beta": 89.97}, "sites": [["Ge", "2a", 0.2452, 0, 0.0001], ["As", "2a", 0.4068, 0.6559, 0.2918], ["P", "2a", 0.0837, 0.3329, 0.2686]], "relaxed_in": "r²SCAN+rVV10", "starting_structure": "a calculated one from the Alexandria database"}, "values": {"conductivity_W_per_m_K": 15, "conductivity_by_axis_W_per_m_K": {"a": 20, "b": 20, "c": 4.2}, "isotopically_pure_conductivity_W_per_m_K": 15, "conductivity_in_100_nm_grains_W_per_m_K": 5.7, "conductivity_by_axis_within_one_100_nm_grain_W_per_m_K": {"a": 7.3, "b": 8.3, "c": 1.4}, "frequency_below_which_heat_is_carried_in_100_nm_grains_cm-1": {"50%": 59, "90%": 124}, "percent_of_heat_by_the_lowest_three_branches_in_100_nm_grains": 80, "lattice_thermal_diffusivity_mm2_per_s": 8.9, "isochoric_heat_capacity_MJ_per_m3_K": 1.66, "heat_carriers": {"median_free_path_nm": 200, "median_speed_km_per_s": 2.6, "median_lifetime_ps": 63, "percent_of_heat_capacity_that_carries_half_the_heat": 0.67}, "heat_carriers_along_the_best_direction": {"median_speed_km_per_s": 2.1, "median_lifetime_ps": 57, "percent_of_heat_capacity_that_carries_half_the_heat": 0.49}, "heat_carriers_along_the_worst_direction": {"median_speed_km_per_s": 1.5, "median_lifetime_ps": 82, "percent_of_heat_capacity_that_carries_half_the_heat": 0.2}, "frequency_below_which_heat_is_carried_cm-1": {"50%": 41, "90%": 93}, "percent_of_heat_by_frequency_cm-1": {"0 to 20": 14, "20 to 40": 34, "40 to 60": 26, "60 to 80": 12, "80 to 100": 5, "100 to 120": 3, "120 to 140": 3, "over 140": 2}, "percent_of_heat_by_branch": {"1": 23, "2": 32, "3": 36, "4": 3, "5": 3, "6": 1, "7 to 18": 2}, "modes_that_carry_the_most_heat": [{"branch": 3, "at": "q = (0, 1/13, 0)", "equivalent_wavevectors": 2, "frequency_cm-1": 25, "speed_km_per_s": 4.8, "lifetime_ps": 460, "percent_of_heat": 3.9}, {"branch": 2, "at": "q = (1/13, 0, 0)", "equivalent_wavevectors": 2, "frequency_cm-1": 19, "speed_km_per_s": 3.7, "lifetime_ps": 660, "percent_of_heat": 3.3}, {"branch": 3, "at": "q = (1/13, 0, 0)", "equivalent_wavevectors": 2, "frequency_cm-1": 25, "speed_km_per_s": 4.9, "lifetime_ps": 350, "percent_of_heat": 3.0}, {"branch": 2, "at": "q = (0, 1/13, 0)", "equivalent_wavevectors": 2, "frequency_cm-1": 19, "speed_km_per_s": 3.6, "lifetime_ps": 550, "percent_of_heat": 2.7}, {"branch": 2, "at": "q = (1/13, 1/13, 0)", "equivalent_wavevectors": 4, "frequency_cm-1": 21, "speed_km_per_s": 2.9, "lifetime_ps": 440, "percent_of_heat": 2.3}, {"branch": 3, "at": "q = (1/13, 1/13, 0)", "equivalent_wavevectors": 4, "frequency_cm-1": 38, "speed_km_per_s": 5.2, "lifetime_ps": 120, "percent_of_heat": 2.0}, {"branch": 3, "at": "q = (0, 1/13, 1/13)", "equivalent_wavevectors": 4, "frequency_cm-1": 30, "speed_km_per_s": 4.4, "lifetime_ps": 160, "percent_of_heat": 1.9}, {"branch": 3, "at": "q = (1/13, 1/13, −1/13)", "equivalent_wavevectors": 4, "frequency_cm-1": 41, "speed_km_per_s": 4.8, "lifetime_ps": 100, "percent_of_heat": 1.3}], "heat_capacity_weighted_anharmonic_linewidth_percent_of_frequency": 0.51, "cubic_forces_at_classical_thermal_displacements_percent_of_harmonic": 15, "four_phonon_percent_of_heat_carrying_phonons_scattering": 5, "tunnelling_percent_of_conductivity": 0}, "ground_state": {"method": "r²SCAN+rVV10", "program": "dft", "energy_above_hull_meV_per_atom": 23, "magnetic_order": "none"}, "notes_on_the_results": {"notes": ["The conductivity would be 6% higher without four-phonon scattering, and 4% lower in the relaxation-time approximation.", "Our own correction for the longest sound waves, which phono3py's mesh samples poorly, gives 13% of the conductivity.", "By the fitted force constants, the lowest optical mode at Γ is 97 cm⁻¹, with 59% of its kinetic energy on Ge, 30% on As and 10% on P; and the lowest mode of the waves that double the cell, at q = (0, 0, 1/2), is 50 cm⁻¹, moving the atoms mostly along a, with 46% of its kinetic energy on Ge, 40% on As and 14% on P. A mode can be low because its atoms are heavy, so these shares needn't show which atom is held most loosely.", "A separate calculation of its harmonic spectrum, by frozen waves, found no imaginary mode at its own wavevectors.", "The remaining notes are on the crystal's structure and ground state.", "At its size, the gap in r²SCAN+rVV10 is typically 20 to 40% too narrow, by our tests, and can be under half the real one."]}, "run_times": {"this_property": ["Drawing of randomly displaced supercells: 2 s on 4 vCPUs (Intel Xeon).", "r²SCAN+rVV10 single point, 142 runs: from 7 s (24 atoms, 16 k-points) to 17 s (30 atoms, 24 k-points) on 16 vCPUs, summing to 23 min.", "r²SCAN+rVV10 single point, 106 runs: from 11 s (18 atoms, 18 k-points) to 22 s (24 atoms, 12 k-points) on 4 vCPUs (AMD EPYC), summing to 29 min.", "r²SCAN DFPT permittivity and Born charges with their ground state (6 atoms, 108 k-points, 400-point k-mesh for the density and further k-points of its own for the field's response): 38 s on 16 vCPUs (AMD EPYC).", "phono3py and FourPhonon, phonon Boltzmann transport with three-phonon scattering and randomly sampled four-phonon processes, after a fit of force constants to given forces (6 atoms, 2,197 three-phonon q-points): 6.8 min on 16 vCPUs (AMD EPYC).", "Together these used 10 vCPU-hours."]}}